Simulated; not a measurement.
{"formula": "Cs3GaSe3", "space_group": "C2/m", "property": "electric field gradients and quadrupole couplings", "method": {"name": "r²SCAN+rVV10", "program": "dft", "known_error": "In our tests on 74 crystals, 83 quadrupole couplings of various elements lay typically 10% from the measured ones, and within 25% four times in five, though small ones can be far off."}, "notes": ["The gradients are for atoms at rest. Vzz is the tensor's principal value of largest size. A coupling is the size of eQVzz/h, for the isotope's tabulated quadrupole moment Q (Stone, IAEA, INDC(NDS)-0833, 2021). A site's number counts its element's sites in the structure's order.", "The remaining notes are on the crystal's structure and ground state.", "The gap in r²SCAN+rVV10 is typically 20 to 30% too narrow, by our tests."], "caution": "Some of these results are doubtful; see the notes after them.", "values": {"sites": {"Cs1": {"Vzz_1e21_V_per_m2": -6.08, "asymmetry": 0.44, "isotope": "133Cs", "quadrupole_coupling_size_MHz": 0.504, "highest_NQR_line_MHz": 0.106}, "Cs2": {"Vzz_1e21_V_per_m2": 6.45, "asymmetry": 0.85, "isotope": "133Cs", "quadrupole_coupling_size_MHz": 0.535, "highest_NQR_line_MHz": 0.106}, "Cs3": {"Vzz_1e21_V_per_m2": -4.53, "asymmetry": 0.14, "isotope": "133Cs", "quadrupole_coupling_size_MHz": 0.376, "highest_NQR_line_MHz": 0.08}, "Ga": {"Vzz_1e21_V_per_m2": 5.4, "asymmetry": 0.58, "Vzz_axis": "at 90° to its shortest bond (to Se)", "isotope": "69Ga", "quadrupole_coupling_size_MHz": 22.3, "highest_NQR_line_MHz": 11.8}, "Se1": {"Vzz_1e21_V_per_m2": -19.5, "asymmetry": 0.74}, "Se2": {"Vzz_1e21_V_per_m2": 24.2, "asymmetry": 0.19}}}, "structure": {"cell": {"a": 9.434, "b": 13.613, "c": 8.57, "beta": 104.81}, "sites": [["Cs", "4g", 0, 0.1714, 0], ["Cs", "4h", 0, 0.2627, 0.5], ["Cs", "4i", 0.387, 0, 0.1515], ["Ga", "4i", 0.1595, 0, 0.654], ["Se", "4i", 0.1069, 0, 0.3546], ["Se", "8j", 0.2163, 0.3569, 0.221]], "relaxed_in": "r²SCAN+rVV10", "starting_structure": "a calculated one from the Open Quantum Materials Database"}, "ground_state": {"method": "r²SCAN+rVV10", "program": "dft", "energy_above_hull_meV_per_atom": 8, "magnetic_order": "none"}, "notes_on_the_results": {"notes": ["By Löwdin's projections, Ga's p orbital along the axis of Vzz holds 0.57 electrons, and the two across it 0.60 each on average. These counts move charge from anions to cations, so they compare only between sites with like neighbours, and to about 0.03 electron. In our tests an imbalance of under 0.2 electron followed the gradient poorly.", "Where the asymmetry is near 1, Vzz's sign and axis say little.", "The remaining notes are on the crystal's structure and ground state.", "The crystal lies 8 meV per atom above another structure of this formula, one from the Materials Project in space group P2_1/c."]}, "run_times": {"this_property": ["r²SCAN+rVV10 single point with electric field gradients (14 atoms, 84 k-points): 24 s on 16 vCPUs (Intel Xeon).", "r²SCAN+rVV10 single point (14 atoms, 84 k-points): 19 s on 16 vCPUs (Intel Xeon).", "Together these used 11 vCPU-minutes."]}}